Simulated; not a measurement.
{"material": "amorphous Hf oxynitride with 39% N", "nominal_atomic_percent": {"Hf": 37.4, "N": 24.41, "O": 38.18}, "how_its_cells_were_made": "The learned potential PET-MAD-S 1.6 cooled 6 melts of about 98 atoms (starting temperature 4300 to 4500 K) at 94 to 300 K/ps, with its pressure corrected to DFT's, to 45% of their starting temperature, and then to 300 K in a few ps. VASP, in r²SCAN+rVV10 without spin, then relaxed each glass's atoms and volume at 0 K. Springs kept the hot anions from pairing. So fast a quench leaves more disorder than a real glass has, and the composition may really crystallise or unmix.", "cell": "Number 5 of 6. One cell's values scatter about the glass's.", "atoms_in_the_cell": {"Hf": 37, "N": 24, "O": 38}, "structure": {"method": "A learned potential's quench, last relaxed in r²SCAN+rVV10 by our DFT code.", "cubic_cell_side_angstrom": 10.848, "positions_angstrom": {"Hf": [[3.27, 1.05, 10.61], [10.59, 3.74, 7.87], [2.64, 5.54, 4.38], [0.28, 7.71, 6.53], [7.12, 4.95, 7.74], [4.9, 2.44, 2.19], [2.28, 7.29, 1.35], [5.2, 3.7, 5.3], [5.97, 8.91, 7.7], [9.69, 9.51, 0.9], [9.01, 5.0, 5.32], [2.81, 6.2, 7.66], [0.62, 0.53, 6.19], [9.14, 0.14, 8.65], [0.52, 4.73, 2.22], [2.63, 2.89, 7.25], [0.1, 5.99, 10.09], [0.59, 9.55, 3.44], [2.84, 4.09, 10.29], [5.72, 2.19, 8.86], [8.63, 6.84, 2.55], [8.51, 9.8, 5.76], [4.66, 7.39, 9.97], [8.55, 3.3, 2.57], [7.94, 4.93, 10.75], [6.52, 6.94, 5.27], [8.14, 7.91, 9.37], [4.23, 8.31, 3.52], [6.44, 8.73, 1.31], [7.95, 2.09, 6.15], [5.39, 5.74, 1.88], [5.34, 10.84, 4.92], [1.22, 8.93, 9.41], [1.34, 1.6, 2.45], [7.33, 1.13, 0.5], [10.51, 2.25, 10.79], [3.16, 10.0, 7.19]], "N": [[6.06, 2.72, 6.92], [0.43, 10.7, 1.73], [6.67, 6.92, 7.45], [9.35, 0.69, 6.66], [8.23, 9.28, 7.7], [1.71, 2.37, 0.26], [8.71, 3.8, 7.1], [6.57, 7.29, 2.94], [6.24, 8.75, 9.83], [3.46, 4.48, 6.14], [8.73, 5.97, 9.15], [10.45, 9.31, 5.28], [10.47, 2.78, 2.07], [1.65, 4.47, 8.5], [2.62, 0.99, 6.59], [1.62, 5.43, 0.56], [5.34, 1.34, 0.15], [3.67, 2.46, 9.08], [4.02, 8.06, 7.95], [6.85, 4.94, 5.53], [8.27, 7.84, 0.67], [1.1, 9.59, 7.38], [0.96, 7.12, 8.46], [4.51, 7.78, 1.23]], "O": [[9.93, 9.26, 9.64], [0.42, 7.91, 0.37], [1.07, 6.36, 3.25], [10.23, 4.03, 9.91], [1.96, 6.93, 5.83], [3.31, 1.22, 1.97], [7.74, 10.3, 1.5], [10.51, 5.65, 6.46], [9.58, 5.03, 3.37], [1.94, 3.81, 3.39], [6.91, 2.06, 2.32], [2.72, 10.42, 9.41], [4.51, 6.81, 4.91], [6.16, 6.06, 10.85], [9.85, 8.5, 2.72], [5.41, 9.88, 3.08], [7.41, 4.94, 1.96], [7.31, 0.5, 4.99], [2.73, 7.97, 10.36], [6.65, 3.88, 9.44], [4.87, 1.86, 4.29], [3.73, 9.55, 5.15], [2.32, 8.7, 2.89], [7.4, 1.01, 9.13], [6.49, 9.01, 5.56], [5.1, 4.22, 3.33], [9.34, 0.54, 10.76], [9.73, 5.61, 1.0], [5.19, 10.73, 7.14], [0.68, 2.69, 6.47], [3.54, 6.25, 2.73], [8.66, 2.98, 4.54], [3.96, 5.58, 9.26], [10.57, 1.73, 8.78], [1.06, 0.58, 4.21], [8.39, 2.93, 0.43], [4.37, 4.0, 0.92], [8.58, 6.99, 4.81]]}}, "density": {"method": "The volume that VASP's r²SCAN+rVV10 gave after the learned potential's quench.", "known_error": "It was 4% from the measured density (root mean square) in 45 oxide glasses and dense films.", "g_per_cm3": 9.82}, "thermal_conductivity": {"method": "Calculated by the harmonic theory of Allen and Feldman, in r²SCAN+rVV10 without spin, by our plane-wave PAW DFT code. That relaxed the cell's atoms again at its volume, to 0.003 eV/Å, and found its force constants by perturbation theory, at 500 eV and Γ. They were interpolated to 4×4×4 wavevectors, with the long-ranged forces of the Born charges. A mode's diffusivity sums its couplings to the others by the heat flux, and we gave that sum's delta function a Gaussian's standard deviation of 1.1 meV, which is four spacings of the lower half of the modes. The modes have Bose–Einstein statistics, and the structure is frozen at every temperature. Anharmonicity, the long free paths of sound waves, any electrons' heat and a film's interfaces are left out.", "known_error": "It usually reads low, and it failed its check on films. For about 55 bulk oxide glasses at room temperature, it gave a median 0.8 of the measured value, and 0.65 to 1.1 for eight in ten. About a quarter of those were measured as diffusivities, which we multiplied by our own heat capacities. For 19 oxide and nitride films the median was 0.8 too, but that range was 0.5 to 1.6, and it predicted the changes between one laboratory's films no better than assuming none. In–Zn and In–Ga–Zn oxides read 0.45 to 0.75, and no oxide of Hf or Zr could be checked. Other temperatures are nearly unchecked, and the cold values can be much lower still, as Si₃N₄'s was at 100 K.", "at_300_k_w_per_m_k": 0.812, "along_x_y_and_z_at_300_k_w_per_m_k": [0.831, 0.779, 0.827], "by_temperature_w_per_m_k": {"100 K": 0.402, "150 K": 0.549, "200 K": 0.664, "250 K": 0.75, "300 K": 0.812, "400 K": 0.891, "500 K": 0.935, "600 K": 0.961}}, "dielectric_response": {"method": "Perturbation theory in r²SCAN+rVV10 by our DFT code, on a shifted 2×2×2 mesh, with the ions' part from the harmonic modes at Γ. One soft mode can dominate that part in a cell.", "known_error": "These weren't themselves checked against measurements. In 356 oxide cells both constants were a median 2% above those of a method in VASP, whose static constant erred by about 25% against measured oxides. That one was 1.6 to 1.8 times too high for five of nine films with much La or Zr, and only 0.4 to 0.6 of the four highest measured constants, those of Nb₂O₅, SrTa₂O₆, LaLuO₃ and a bismuth borate.", "electronic_dielectric_constant": 5.65, "static_dielectric_constant": 24.1, "mean_born_charges_e": {"Hf": 4.88, "N": -3.33, "O": -2.64}}, "notes_on_the_results": {"remarks": ["3 of the 6 melts showed Bragg peaks at first, and ended amorphous only when cooled again, faster."]}, "run_times": ["r²SCAN+rVV10 relaxation, perturbation theory with a field and Allen–Feldman sums in our DFT code (99 atoms): 1,042 s on 16 vCPUs (AMD EPYC)."]}